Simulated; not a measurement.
{"formula": "Ce2PbH2", "space_group": "I4/mmm", "property": "electric field gradients and quadrupole couplings", "method": {"name": "r²SCAN", "program": "dft", "known_error": "In our tests on 74 crystals, none a known magnet or with a U, 83 quadrupole couplings lay typically 10% from the measured ones, but small ones can be far off, and in four salts with nearly degenerate d orbitals Fe's Mössbauer splittings were mostly 1.6 to 3 times too large."}, "notes": ["The gradients are for atoms at rest. Vzz is the tensor's principal value of largest size. A coupling is the size of eQVzz/h, for the isotope's tabulated quadrupole moment Q (Stone, IAEA, INDC(NDS)-0833, 2021).", "Spin–orbit coupling is left out, which can move the gradients at and beside Ce and Pb. In our tests it moved some heavy elements' by next to nothing, and Bi's in Bi₂Se₃ by over half.", "We haven't compared a gradient at Pb with measurement, so the known error doesn't cover it.", "The gradients are those of the magnetic state, whose order, uneven filling of the orbitals or slight distortion can give a site a gradient or an asymmetry that the structure's symmetry forbids. Where it makes a site's atoms differ, the largest is given. An NQR line leaves out the hyperfine field of that order, which would split it.", "Our tests had no ²H.", "The remaining notes are on the crystal's structure and ground state.", "r²SCAN leaves the 4f electron of trivalent Ce at the Fermi level, which can make an insulator a metal. A partly filled 4f shell has several states in r²SCAN, and a calculation can end in one that is up to 0.1 eV per atom above the lowest.", "r²SCAN can give a metal moments that are too large, or that the real one lacks, and can choose the wrong order."], "caution": "Some of these results are doubtful; see the notes after them.", "values": {"sites": {"Ce": {"Vzz_1e21_V_per_m2": null}, "Pb": {"Vzz_1e21_V_per_m2": 16.0, "asymmetry": 0.0}, "H": {"Vzz_1e21_V_per_m2": -0.16, "asymmetry": 0.0, "Vzz_axis": "along c", "isotope": "2H", "quadrupole_coupling_size_MHz": 0.011, "highest_NQR_line_MHz": 0.008}}}, "structure": {"cell": {"a": 4.221, "c": 11.173}, "sites": [["Ce", "4e", 0, 0, 0.347], ["Pb", "2a", 0, 0, 0], ["H", "4d", 0, 0.5, 0.25]], "relaxed_in": "r²SCAN", "starting_structure": "a calculated one from the Open Quantum Materials Database"}, "ground_state": {"method": "r²SCAN", "program": "dft", "energy_above_hull_meV_per_atom": 0, "magnetic_order": "antiferromagnetic"}, "notes_on_the_results": {"notes": ["In 10²¹ V/m², Vzz comes out as +10.9 (asymmetry 0.00) at Ce. That isn't given as a value, since the f shell may be partly filled, and this calculation can't be relied on for which of its orbitals are filled.", "At Pb, a coarser mesh of k-points may change the gradient by up to a quarter, or by 0.04 × 10²¹ V/m² where it is small."]}, "run_times": {"this_property": ["r²SCAN single point with electric field gradients, 2 runs (10 atoms, spin-polarised): 40 s (968 k-points) and 60 s (1,960 k-points) on 16 vCPUs (Intel Xeon)."]}}